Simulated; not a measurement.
{"material": "amorphous Zn₄₆Sn₂₃In₁₇W₁₄ oxide", "nominal_atomic_percent": {"In": 6.55, "O": 61.46, "Sn": 8.86, "W": 5.39, "Zn": 17.73}, "how_its_cells_were_made": "The learned potential PET-MAD-S 1.6 cooled 6 melts of about 99 atoms (starting temperature 3100 to 3600 K) at 69 to 79 K/ps, with its pressure corrected to DFT's, to 45% of their starting temperature, and then to 300 K in a few ps. VASP, in r²SCAN+rVV10 without spin, then relaxed each glass's atoms and volume at 0 K. Springs kept the hot anions from pairing. So fast a quench leaves more disorder than a real glass has, and the composition may really crystallise or unmix.", "cell": "Number 4 of 6. One cell's values scatter about the glass's.", "atoms_in_the_cell": {"In": 6, "O": 63, "Sn": 9, "W": 6, "Zn": 18}, "structure": {"method": "A learned potential's quench, last relaxed in r²SCAN+rVV10 by our DFT code.", "cubic_cell_side_angstrom": 10.864, "positions_angstrom": {"In": [[5.14, 9.33, 9.38], [8.22, 4.03, 5.52], [10.08, 7.27, 1.41], [3.65, 0.16, 6.43], [0.84, 10.23, 3.24], [6.89, 1.79, 0.18]], "O": [[5.52, 10.19, 7.38], [7.38, 5.62, 9.91], [2.37, 1.04, 5.02], [1.68, 4.72, 0.57], [10.46, 2.67, 0.83], [9.43, 5.44, 0.75], [0.56, 7.22, 10.32], [9.05, 4.01, 3.54], [2.18, 1.91, 0.33], [2.88, 8.4, 9.35], [3.23, 3.13, 9.06], [5.65, 4.3, 8.15], [10.31, 9.51, 8.92], [0.58, 5.94, 2.9], [4.54, 5.38, 0.16], [0.99, 2.81, 3.43], [8.35, 0.41, 10.57], [6.18, 4.25, 5.14], [8.28, 7.26, 2.47], [4.9, 1.94, 6.42], [2.22, 3.55, 6.34], [10.46, 8.59, 4.27], [3.68, 3.59, 3.01], [0.46, 9.8, 6.6], [10.42, 0.7, 4.5], [4.82, 2.27, 0.6], [2.18, 8.82, 4.07], [8.36, 6.16, 4.9], [8.44, 0.26, 7.89], [3.08, 8.29, 6.31], [7.0, 3.5, 1.39], [8.39, 8.96, 6.13], [7.35, 8.92, 8.9], [2.94, 7.57, 1.06], [0.74, 8.61, 1.72], [10.73, 4.08, 8.76], [5.83, 1.32, 9.18], [0.5, 6.39, 6.03], [7.51, 0.62, 5.32], [4.73, 8.63, 2.77], [8.33, 5.23, 7.39], [8.25, 1.45, 2.77], [2.81, 0.42, 8.3], [5.9, 5.71, 2.47], [4.51, 10.06, 4.84], [1.3, 10.21, 10.66], [10.7, 1.41, 7.0], [5.8, 7.63, 5.28], [8.2, 3.06, 9.65], [5.5, 1.52, 3.6], [5.83, 8.15, 0.23], [4.12, 10.51, 10.69], [8.88, 8.74, 0.29], [10.6, 0.4, 1.79], [3.48, 6.65, 4.05], [10.8, 1.24, 9.56], [6.31, 10.8, 1.7], [7.79, 2.74, 7.14], [7.5, 9.52, 3.46], [10.49, 3.92, 5.85], [2.58, 0.14, 2.29], [2.4, 5.68, 8.31], [5.29, 7.49, 8.27]], "Sn": [[10.76, 4.37, 10.71], [5.1, 4.02, 1.58], [0.83, 2.24, 5.41], [8.54, 8.03, 4.35], [1.11, 8.21, 5.68], [0.95, 4.83, 7.23], [6.6, 1.09, 7.28], [9.49, 10.71, 6.14], [3.82, 1.45, 9.87]], "W": [[8.73, 9.78, 9.65], [4.24, 8.29, 4.5], [1.79, 8.39, 10.78], [6.97, 0.5, 3.45], [0.63, 1.05, 0.34], [7.37, 4.4, 8.62]], "Zn": [[4.89, 3.0, 4.69], [7.2, 8.78, 1.49], [1.97, 7.25, 2.82], [6.62, 8.5, 6.99], [3.0, 4.78, 10.0], [8.02, 5.01, 2.11], [5.75, 6.56, 9.91], [3.47, 7.15, 7.82], [1.76, 4.37, 2.51], [10.35, 5.38, 4.37], [9.49, 2.21, 8.35], [6.24, 5.94, 4.36], [2.85, 1.78, 3.14], [4.81, 7.05, 1.51], [4.32, 10.39, 1.76], [9.96, 2.43, 2.8], [0.93, 0.01, 8.22], [3.98, 3.44, 7.36]]}}, "density": {"method": "The volume that VASP's r²SCAN+rVV10 gave after the learned potential's quench.", "known_error": "It was 4% from the measured density (root mean square) in 45 oxide glasses and dense films.", "g_per_cm3": 6.53}, "thermal_conductivity": {"method": "Calculated by the harmonic theory of Allen and Feldman, in r²SCAN+rVV10 without spin, by our plane-wave PAW DFT code. That relaxed the cell's atoms again at its volume, to 0.003 eV/Å, and found its force constants by perturbation theory, at 500 eV and Γ. They were interpolated to 4×4×4 wavevectors, with the long-ranged forces of the Born charges. A mode's diffusivity sums its couplings to the others by the heat flux, and we gave that sum's delta function a Gaussian's standard deviation of 0.93 meV, which is four spacings of the lower half of the modes. The modes have Bose–Einstein statistics, and the structure is frozen at every temperature. Anharmonicity, the long free paths of sound waves, any electrons' heat and a film's interfaces are left out.", "known_error": "It usually reads low, and it failed its check on films. For about 55 bulk oxide glasses at room temperature, it gave a median 0.8 of the measured value, and 0.65 to 1.1 for eight in ten. About a quarter of those were measured as diffusivities, which we multiplied by our own heat capacities. For 19 oxide and nitride films the median was 0.8 too, but that range was 0.5 to 1.6, and it predicted the changes between one laboratory's films no better than assuming none. In–Zn and In–Ga–Zn oxides read 0.45 to 0.75, and no oxide of Hf or Zr could be checked. Other temperatures are nearly unchecked, and the cold values can be much lower still, as Si₃N₄'s was at 100 K.", "at_300_k_w_per_m_k": 0.714, "along_x_y_and_z_at_300_k_w_per_m_k": [0.715, 0.681, 0.746], "by_temperature_w_per_m_k": {"100 K": 0.415, "150 K": 0.539, "200 K": 0.621, "250 K": 0.676, "300 K": 0.714, "400 K": 0.76, "500 K": 0.786, "600 K": 0.801}}, "dielectric_response": {"method": "Perturbation theory in r²SCAN+rVV10 by our DFT code, on a shifted 2×2×2 mesh, with the ions' part from the harmonic modes at Γ. One soft mode can dominate that part in a cell.", "known_error": "These weren't themselves checked against measurements. In 356 oxide cells both constants were a median 2% above those of a method in VASP, whose static constant erred by about 25% against measured oxides. That one was 1.6 to 1.8 times too high for five of nine films with much La or Zr, and only 0.4 to 0.6 of the four highest measured constants, those of Nb₂O₅, SrTa₂O₆, LaLuO₃ and a bismuth borate.", "electronic_dielectric_constant": 4.29, "static_dielectric_constant": 17.0, "mean_born_charges_e": {"In": 3.42, "O": -2.07, "Sn": 3.99, "W": 5.41, "Zn": 2.3}}, "run_times": ["r²SCAN+rVV10 relaxation, perturbation theory with a field and Allen–Feldman sums in our DFT code (102 atoms): 494 s on 16 vCPUs (AMD EPYC)."]}